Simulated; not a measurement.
{"formula": "LaPt2Zn5", "space_group": "Immm", "property": "plasma frequency and Fermi velocity", "method": {"name": "r²SCAN", "program": "The DFT code and BoltzTraP2 26.3.1", "known_error": "In our tests on 28 metals, its plasma frequencies missed the measured ones by 13% in the median and were mostly too high, most of all in the magnets Fe and FeSn, at 1.7 and 2.6 times the measured."}, "notes": ["BoltzTraP2 interpolated the bands from 1976 irreducible k-points. The sums over the Fermi surface are at 300 K, without spin–orbit coupling. The plasma frequency is Drude's, unscreened. All electrons are taken to have one mean free path λ, which isn't calculated. Correlations that make electrons heavier are left out."], "structure": {"cell": {"a": 4.025, "b": 7.36, "c": 9.733}, "sites": [["La", "2a", 0, 0, 0], ["Pt", "4j", 0.5, 0, 0.2431], ["Zn", "2d", 0.5, 0, 0.5], ["Zn", "8l", 0, 0.1806, 0.3538]], "relaxed_in": "r²SCAN", "starting_structure": "a calculated one from the Alexandria database"}, "values": {"plasma_frequency_eV": 5.11, "rms_fermi_velocity_1e5_m_per_s": 6.57, "resistivity_times_mean_free_path_1e-16_ohm_m2": 13.2, "lowest_plasma_frequency_eV": 4.16, "highest_plasma_frequency_eV": 5.78, "resistivity_times_mean_free_path_along_best_axis_1e-16_ohm_m2": 10.4, "resistivity_times_mean_free_path_along_worst_axis_1e-16_ohm_m2": 19.5}, "ground_state": {"method": "r²SCAN", "program": "dft", "energy_above_hull_meV_per_atom": 62, "magnetic_order": "none"}, "notes_on_the_results": {"notes": ["The plasma frequency is 5.78 eV along a, 5.24 along c and 4.16 along b, with a root mean square of 5.11. On their own k-mesh, these sums have 0.42 states per eV and atom at the Fermi level.", "The resistivity times λ is 10.4 × 10⁻¹⁶ Ω m² along a, 12.5 along c and 19.5 along b, with a harmonic mean of 13.2."]}, "run_times": {"this_property": ["r²SCAN single point with band energies (8 atoms, 288 k-points, bands at 98 k-points): 20 s on 4 vCPUs (AMD EPYC).", "r²SCAN single point with band energies, 6 runs (8 atoms, 288 k-points): from 11 s (bands at 244 k-points) to 30 s (bands at 645 k-points) on 16 vCPUs, summing to 1.8 min.", "BoltzTraP2, band interpolation and Boltzmann transport, 4 runs (8 atoms, 6 bands): from 7 s (98 irreducible k-points) to 24 s (1,976 irreducible k-points) on 4 vCPUs (AMD EPYC), summing to 49 s.", "Together these used 33 vCPU-minutes."]}}